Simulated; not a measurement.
{"formula": "CoMn2TiO6", "space_group": "R3", "property": "relaxed structure and formation energy", "method": {"name": "r²SCAN+U (U = 2.3 eV on Co, 1.7 eV on Mn and 1.4 eV on Ti)", "program": "dft", "known_error": "On oxides and halides with a U in our tests, it missed measured formation enthalpies by 0.03 eV per atom and volumes by 1% on average. Its competing phases and elements may have used any of our builds. Put on one zero, their energies agreed within 0.13 meV per atom in nine of ten, but about one magnetic run in fifty ended in another state."}, "notes": ["A learned potential took the relaxation's first steps, and DFT finished it. No distortion of lower symmetry was looked for, except any that an order of spins or orbitals brings, so the crystal may be unstable against one.", "The hull is built from a list of measured and predicted phases of these elements, in the same method. Most of those were relaxed by a learned potential and then loosely by DFT, which in a few left the potential's cell as it was.", "The energies of the metals with a U, and of O₂, F₂ and Cl₂, each have a shift that is fitted to measured formation enthalpies.", "A label such as Mn1 counts that element's sites, in the structure's order.", "The formation energy is relative to Co's fitted energy, Mn's fitted energy, Ti's fitted energy and O₂'s fitted energy.", "Our list of phases has no other structure of this formula, so none was compared.", "In our tests on oxides, the gap in r²SCAN with a U missed measured ones by 0.5 eV on average, and was about as often too wide as too narrow.", "r²SCAN+U can choose the wrong magnetic order, or give one to a crystal that really has none."], "caution": "Some of these results are doubtful; see the notes after them.", "structure": {"cell": {"a": 5.05, "c": 14.022}, "sites": [["Co", "3a", 0, 0, 0], ["Mn", "3a", 0, 0, 0.2069], ["Mn", "3a", 0, 0, 0.7183], ["Ti", "3a", 0, 0, 0.5129], ["O", "9b", 0.0223, 0.3775, 0.7852], ["O", "9b", 0.0382, 0.6936, 0.2741]], "relaxed_in": "r²SCAN+U (U = 2.3 eV on Co, 1.7 eV on Mn and 1.4 eV on Ti)", "before_relaxation": {"source": "a calculated one from the Alexandria database", "space_group": "R3", "cell": {"a": 5.114, "c": 14.176}, "sites": [["Co", "3a", 0, 0, 0], ["Mn", "3a", 0, 0, 0.2062], ["Mn", "3a", 0, 0, 0.7164], ["Ti", "3a", 0, 0, 0.5115], ["O", "9b", 0.0201, 0.3775, 0.7837], ["O", "9b", 0.0379, 0.6887, 0.2735]]}}, "values": {"formation_energy_eV_per_atom": -2.239, "energy_above_hull_meV_per_atom": 38, "band_gap_eV": 0.91, "gap_is_direct": false, "least_direct_gap_eV": 1.0, "density_g_per_cm3": 5.03, "volume_Å3_per_atom": 10.32, "magnetic_order": "ferrimagnetic", "kind_of_order_is_decided_in_this_method": true, "net_moment_μB_per_formula_unit": 5.0, "dimensions_of_bonding": 3, "is_polar": true, "nearest_neighbours_Å": {"Mn–O": 1.9, "Ti–O": 1.9, "Co–O": 2.03}, "neighbours": {"Co": "6 O (3 at 2.03 and 3 at 2.25 Å) [CoO₆ octahedron, uneven bonds, angles 71 to 104°]", "Mn1": "6 O (3 at 1.90 and 3 at 1.96 Å) [MnO₆ octahedron, angles 83 to 98°]", "Mn2": "6 O (3 at 2.08 and 3 at 2.20 Å) [MnO₆ octahedron, angles 76 to 101°]", "Ti": "6 O (3 at 1.90 and 3 at 2.05 Å) [TiO₆ octahedron, angles 81 to 101°]", "O1": "1 Ti at 1.90 Å, 2 Mn at 1.96 and 2.08 Å and 1 Co at 2.25 Å", "O2": "2 Mn at 1.90 and 2.20 Å, 1 Co at 2.03 Å and 1 Ti at 2.05 Å"}, "shortest_distances_of_other_pairs_Å": {"Mn–Ti": 2.88, "Co–Mn": 2.9, "Co–Ti": 3.63, "Mn–Mn": 3.64}, "lowest_mixture_of_other_formulas": [{"formula": "CoMn2O4", "space_group": "I4_1/amd", "share_of_atoms": 0.7, "formation_energy_eV_per_atom": -1.839, "structure_is_from": "the Materials Project"}, {"formula": "TiO2", "space_group": "I4_1/amd", "share_of_atoms": 0.3, "formation_energy_eV_per_atom": -3.301, "structure_is_from": "the Materials Project"}], "energy_above_that_mixture_meV_per_atom": 38}, "notes_on_the_results": {"notes": ["Through its 6 O, Co shares a face with 1 Mn, edges with 3 Mn, and corners with 3 Mn and 6 Ti. Through its 6 O, Mn1 shares a face with 1 Co, edges with 3 Ti, and corners with 3 Co and 6 Mn (Mn–O–Mn 129 to 138°). Through its 6 O, Mn2 shares a face with 1 Ti, edges with 3 Co, and corners with 6 Mn (Mn–O–Mn 129 to 138°) and 3 Ti. Through its 6 O, Ti shares a face with 1 Mn, edges with 3 Mn, and corners with 6 Co and 3 Mn.", "The TiO₂ in the mixture lies 8 meV per atom below its usual form, which is in space group P4_2/mnm (COD 9001681).", "Occupations of the d shells' natural orbitals, out of 1 for each spin, with U = 2.3 eV on Co and 1.7 eV on Mn and 1.4 eV on Ti: Co, majority 1.00 × 3, 0.99 × 2 and minority 0.98 × 2, 0.12 × 2, 0.05; Mn1, majority 0.99 × 3, 0.56 × 2 and minority 0.28 × 2, 0.11 × 3; Mn2, majority 0.99 × 3, 0.95 × 2 and minority 0.10 × 2, 0.04, 0.03 × 2; Ti, majority 0.29 × 2, 0.18 × 2, 0.16 and minority 0.29 × 2, 0.16 × 3.", "The electrons with a U may settle in several states, and this is the lowest that a search found in this cell.", "The band gap is indirect, from the zone-boundary point k = (0.5, 0, 0.5) to the zone-boundary point k = (0, 0.5, 1). Both edges of the gap belong to the majority spin. The least direct gap within one spin lies at the zone-boundary point k = (0.5, 0, 0.5). Here k is in the reciprocal axes of the conventional cell."]}, "run_times": {"relaxation_and_ground_state": ["The learned potential PET-OMat, first guess at the structure, which DFT may not use (10 atoms): 11 s on 4 vCPUs (AMD EPYC).", "r²SCAN+U single point, 14 runs (spin-polarised): from 7 s (10 atoms, 4×4×4 k-mesh, light settings) to 28 s (20 atoms, 64 k-points, light settings) on 4 vCPUs (Intel Xeon), summing to 3.8 min.", "r²SCAN+U single point, 11 runs (spin-polarised): from 9 s (10 atoms, 8×8×8 k-mesh) to 23 s (20 atoms, 64 k-points, light settings) on 16 vCPUs, summing to 2.7 min.", "r²SCAN+U search for the lowest filling of the orbitals, 2 runs (10 atoms, 25 k-points, spin-polarised, light settings): 7 to 45 s each on 4 vCPUs (Intel Xeon).", "r²SCAN+U relaxation, 5 runs (spin-polarised): from 10 s (10 atoms, 98 k-points, 6 steps) to 14 s (10 atoms, 200 k-points, 7 steps) on 16 vCPUs (AMD EPYC), summing to 59 s.", "r²SCAN+U single point with band energies, 3 runs (10 atoms, 432 k-points, spin-polarised): from 10 s (bands at 15 k-points) to 23 s (bands at 249 k-points) on 16 vCPUs (AMD EPYC), summing to 47 s.", "Together these used 91 vCPU-minutes."]}}